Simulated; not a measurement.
{"formula": "Ge2SeS", "space_group": "P2_1/m", "property": "point defect", "of": {"defect": "Eu on Ge's site", "site": ["Ge", "2e", 0.1103, 0.25, 0.3669]}, "method": {"name": "r²SCAN+rVV10 supercell at one k-point, searched from several starting structures in PBEsol, corrected for its size, and set against HSE06's band edges", "program": "VASP 6.6.1, with our DFT code for the band edges and the permittivity, and pydefect 0.10.1 for the correction", "known_error": "Levels of a 4f shell weren't checked against measurement, but in r²SCAN Eu's lay 1.1 and 2.9 eV nearer the valence band, in two crystals, than an empirical model of spectra puts them; formation energies were 0.5 eV off for Schottky and Frenkel pairs, nearly all in halides, and a like calculation of neutral oxygen vacancies was 0.8 eV off."}, "notes": ["Charges from +3 to −1 were calculated, in a supercell of 48 atoms whose images lie 9.7 Å apart. There, at one mean-value k-point, away from Γ, VASP relaxed 16 defect structures with PBEsol, and then, with r²SCAN+rVV10, the best at each charge that the defect held. A relaxation stops, often at its first step in the second functional, once it is predicted to gain under 4 meV more in the first or 8 meV in the second, and that gain is counted. One that runs out of steps may have up to 50 meV left. The size correction (after Kumagai and Oba) uses a static permittivity of 17 to 22 by axis. Of two sites it is on the one that is lowest at a charge of +1, by 0.00 eV in PBEsol. Its other charges were started only there, and on another site its levels may differ.", "Where Eu has a partly filled d or f shell, its levels are less sure, since r²SCAN misplaces such a shell. Spin–orbit coupling is left out, though it is strong in the f shell of Eu.", "Each charge's spin was set by Hund's rule. Only the nearest neighbours are listed, so longer bonds may be left out.", "The remaining notes are on the crystal's structure and ground state.", "The gap in r²SCAN+rVV10 is typically 20 to 30% too narrow, by our tests."], "caution": "Some of these results are doubtful; see the notes after them.", "values": {"host_band_gap_eV": 1.54, "stable_charges": [0], "transition_levels": [], "formation_energy_with_fermi_level_at_valence_band_top_eV": {"0": 0.51}, "formation_energy_with_fermi_level_in_mid_gap_eV": 0.51, "growth_for_these_energies": {"favours_the_defect": "most", "chemical_potentials_from_elements_at_0_K_eV": {"Eu": -4.51, "Ge": 0.0}, "in_equilibrium_with": ["the phases into which the crystal would decompose, in its place", "elemental Ge", "solid GeSe from Alexandria", "solid Eu₃Ge₂S₇ (structure by analogy)"]}, "unpaired_electrons": {"0": 7}}, "structure": {"cell": {"a": 4.499, "b": 3.708, "c": 10.725, "beta": 90.54}, "sites": [["Ge", "2e", 0.1103, 0.25, 0.3669], ["Ge", "2e", 0.3631, 0.25, 0.8847], ["Se", "2e", 0.5082, 0.25, 0.6536], ["S", "2e", 0.9856, 0.25, 0.1462]], "relaxed_in": "r²SCAN+rVV10", "starting_structure": "an ordered model of a disordered alloy, made by putting other elements into a structure from the Materials Project or the Crystallography Open Database and relaxing it with the learned potential PET-OMat"}, "ground_state": {"method": "r²SCAN+rVV10", "program": "our DFT code", "energy_above_hull_meV_per_atom": 30, "magnetic_order": "none"}, "repeats": [{"of": "the study of a defect", "report": ["With r²SCAN+rVV10, our DFT code recomputed the charge states that are stable or nearly so, on VASP's structures, with its own PAW files and elemental energies. The conditions of growth, the permittivity and HSE06's shift of the band edges weren't recomputed. Our DFT code's orbitals weren't examined, so VASP's runs decide which states count, and which of them move with a band edge. VASP's values are in brackets. Counting from the valence-band top, it has no level in the gap. The defect's formation energy in mid-gap is 0.55 eV (0.51 eV).", "VASP finds no donor level, and the states that our DFT code repeated give none. VASP finds no acceptor level, and the states that our DFT code repeated give none.", "The repeat doesn't remove any doubt that the notes give."], "run_times": {"this_calculation": ["Our DFT code, r²SCAN+rVV10 single point, 2 runs (48 atoms, 1 k-point): 24 s and 46 s (spin-polarised) on 4 vCPUs (AMD EPYC).", "Our DFT code, r²SCAN+rVV10 single point with band energies, 2 runs (8 atoms, 120 k-points): 9 s (bands at 4 k-points) and 14 s (bands at 26 k-points) on 4 vCPUs (AMD EPYC).", "Together these used 6.2 vCPU-minutes."]}}], "notes_on_the_results": {"notes": ["Aligned by the mean electrostatic potential, HSE06's valence-band top lies 0.16 eV below r²SCAN+rVV10's, and its conduction-band bottom 0.19 eV above r²SCAN+rVV10's, whose gap is 1.20 eV with the supercell's settings. Unless it is said below, a deep level stays put while those edges move, so its depth changes by that edge's shift.", "The defect is neutral at every Fermi level, with no level in the gap.", "At a charge of 0, with seven unpaired electrons and 98% of the atoms' spin on one Eu, it has 1 S at 2.89 Å, 6 Se at 3.02 to 3.54 Å and 2 Ge at 3.15 Å, where Ge had 1 S at 2.43 Å and 2 Se at 2.54 Å, and lies 0.6 Å off the site.", "These energies put the crystal 30 meV per atom above its competing phases of other formulas, so it is taken as level with them, which narrows the chemical potentials' range or fixes them.", "These further numbers aren't settled. A state at a charge of +1 isn't counted, since a carrier is too loosely held for this method to be trusted on its energy. If it is counted, then by r²SCAN+rVV10's own states, at +1 and 0, (+1/0) lies 0.12 eV above the valence-band top. A carrier in a wide orbital is counted from its band edge there, and moves with it from r²SCAN to HSE06. The energy of so spread a hole depends on the cell. At its one k-point, the perfect crystal's highest filled level lies 0.23 eV below the valence-band top."]}, "run_times": {"this_property": ["Our DFT code, r²SCAN single point, 2 runs (8 atoms): 7 s (60 k-points) and 12 s (200 k-points) on 4 vCPUs (AMD EPYC).", "Our DFT code, r²SCAN single point with band energies, 3 runs (8 atoms): from 6 s (60 k-points, bands at 24 k-points) to 16 s (60 k-points, bands at 110 k-points) on 4 vCPUs (AMD EPYC), summing to 33 s.", "Our DFT code, HSE06 single point with band energies (8 atoms, 96 k-points, bands at 4 k-points): 1.8 min on 16 vCPUs (AMD EPYC).", "Our DFT code, r²SCAN DFPT Γ-point phonons, permittivity and Born charges with their ground state (8 atoms, 120 k-points, 360-point k-mesh for the density and further k-points of its own for the field's response): 2.0 min on 16 vCPUs (AMD EPYC).", "pydefect, finite-size charge corrections, 15 runs: 2 s each on 4 vCPUs, summing to 30 s.", "Its runs, timed or not, include those on the perfect crystal, and any on an element, but not those behind its hull of competing phases."]}}